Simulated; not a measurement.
{"formula": "BaAg5", "space_group": "F-43m", "property": "orbital make-up of the electronic states", "method": {"name": "r²SCAN, with Löwdin's projections of the states", "program": "our DFT code", "known_error": "In our tests on 61 crystals, our DFT code and VASP agreed within 0.05 eV on a centre and 1 point on a share nine times in ten, but another choice of orbitals often changes a share by 10 to 60% of itself, and typically moves a centre by 0.1 eV, or by 0.3 for an early metal's d and 0.7 for a metal's p."}, "notes": ["Our DFT code projects the states on free atoms' orbitals, made orthogonal by Löwdin's method, and our own script averages over energy, so counts and shares are approximate.", "A shell's centre is the mean energy of the middle 80% of its filled states, over all its element's atoms, and its marks are the means around their 10% and 90% points. Its count includes its share of the bonds, so a formally empty shell has one too.", "Energies are from the Fermi level, and states are counted down to −12 eV, or −17 for Ba 5p. A shell may have gaps between its marks, so its centre is a mean and needn't be a level. Weight in a distant band can pull a mark far out, and the centre too.", "Densities of states are of both spins, and are converged to about 5%, except beside narrow peaks and in dips. Those at the Fermi level are averaged over about 0.1 eV, so beside a steep edge they take in its tail.", "The empty d shell of Ba is projected on for the shares, and not for the counts.", "The d shell of Ba is wide enough to take in part of the neighbours' states, so its weight at the Fermi level can be too high.", "These states are calculated without spin–orbit coupling, which would split Ba 5p."], "caution": "Some of these results are doubtful; see the notes after them.", "structure": {"cell": {"a": 8.072}, "sites": [["Ba", "4a", 0, 0, 0], ["Ag", "4c", 0.25, 0.25, 0.25], ["Ag", "16e", 0.6238, 0.6238, 0.6238]], "relaxed_in": "r²SCAN", "starting_structure": "a calculated one from the Alexandria database"}, "values": {"filled_shells": {"Ba 5p": {"electrons_per_atom": 6.0, "centre_eV": -13.88, "lower_mark_eV": -13.9, "upper_mark_eV": -13.2}, "Ag 4d": {"electrons_per_atom": 9.9, "centre_eV": -4.98, "lower_mark_eV": -6.1, "upper_mark_eV": -4.0}}, "states_at_the_fermi_level_per_eV_per_atom": 0.66, "mean_states_per_eV_per_atom_in_ranges_from_the_fermi_level": {"−1.5 to 0 eV": 0.22, "−0.3 to 0 eV": 0.35, "0 to 0.3 eV": 0.7, "0 to 1.5 eV": 0.35}, "shares_at_the_fermi_level_percent": {"Ba 5d": 45, "Ag 4d": 8, "the rest": 47}, "states_at_the_fermi_level_per_eV_per_atom_of_its_element": {"Ba 5d": 1.76, "Ag 4d": 0.062}}, "ground_state": {"method": "r²SCAN", "program": "our DFT code", "energy_above_hull_meV_per_atom": 64, "magnetic_order": "none"}, "notes_on_the_results": {"notes": ["Within 1.5 eV of the Fermi level the density of states, per eV and atom and averaged over about 0.1 eV, is highest (0.83) at +0.10 eV. It stays above half of that from −0.08 to +0.28 eV. Within 1.5 eV of the Fermi level it is lowest (0.058) at +1.30 eV.", "The rest of the states lies in shells that aren't named, such as most elements' outer s, or in no orbital, as between the atoms. At the Fermi level it is so large that the named shells are a poor description. Most metals' empty p shells aren't projected on, so their neighbours' counts and shares take in part of that weight.", "The remaining notes are on the crystal's structure and ground state.", "The crystal lies 64 meV per atom above another structure of this formula, a measured one (COD 1509908) in space group P6/mmm."]}, "run_times": {"this_property": ["Our DFT code, r²SCAN single point with density of states, 2 runs (6 atoms, 8×8×8 k-mesh, 14×14×14 k-mesh for the density of states): 51 to 64 s each on 4 vCPUs (Intel Xeon).", "Of these, the runs added for the analysis of the shells (methods run: r²SCAN) used 4.3 vCPU-minutes.", "Of these, the runs added for the analysis of the Fermi level (methods run: r²SCAN) used 3.4 vCPU-minutes.", "A calculation may also rest on runs that weren't added for it."]}}